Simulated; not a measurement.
{"material": "amorphous Al₀.₈Si₀.₂O₀.₃₆N₀.₈₃ on 4H-SiC", "family": "amorphous insulators on GaN and silicon carbide", "design": {"channel": "4H-SiC", "host": "Al", "guest": "Si", "share": 0.2, "nitrogen": 0.7}, "what": "one periodic stack of amorphous Al₀.₈Si₀.₂O₀.₃₆N₀.₈₃ and 4H-SiC(0001), with two interfaces", "formula": "Al48C120H24N56O24Si132", "method": "Quenched from the melt with the learned potential PET-MAD, and partly relaxed in r²SCAN with the channel's inner planes held. The barriers use this stack's line-up, HSE06 edges for the channel, and dielectric-dependent PBE0 edges for the vibrating glass. The channel is two mirrored halves, whose backs are capped with hydrogen and face each other across a gap.", "check_against_measurements": {"summary": "Barriers for holes were compared with 18 photoemission values from three groups, mostly of simple oxides on GaN. A change of insulator within one group's values was 0.63 eV off, against 1.03 eV for predicting no change, but among the metal oxides alone it was hardly better than predicting no change. Barriers for electrons failed the same check (1.6 eV off, no better than no change), and oxynitrides, the interface's own dipole and the other properties are unchecked.", "properties": {"barrier for holes": {"bar": "missed, with an error in a change of 0.63 eV, where 0.5 was allowed and predicting no change gives 1.03", "least_change_taken_as_resolved": "0.65 eV"}}, "failed": {"barrier for electrons": "an error in a change of 1.63 eV, against a bar of 0.50 and 1.60 for predicting no change"}}, "known_limit": "Against 12 measured cases on GaN and SiC, ten of this method's conduction edges were within about 0.8 eV, as often high as low. MgO's was about 3 eV too low, and that of an oxide of Al and Ti 1.5 eV too high. So a change in the barrier for electrons between insulators was no better than predicting none.", "caveats": ["By our own rule, a cell is partly crystallised if its cations' strongest Bragg peak is over half a perfect crystal's. Glassy ones have 0.15 to 0.4 of it, and some lie between.", "The hybrid's gaps of these glasses can miss those of real films by about 2 eV either way. Silica's is 9.9 eV against a measured 8.9 (Afanas'ev and Stesmans, 2000), and MgO's barriers on GaN are 2.3 eV for holes and 0.1 for electrons, against a measured 1.2 and 2.8 (Supardan and colleagues, 2019)."], "quench_ps": 13.8, "partly_crystallised": false, "strongest_bragg_peak_of_the_cations": 0.448, "barriers_ev": {"electrons": 0.544, "holes": 0.88}, "r2scan_gap_at_one_k_point_ev": 1.467, "largest_force_left_ev_angstrom": 0.077, "structure_from_learned_potential": {"lattice_angstrom": [[9.228, 5.328, 0.0], [-9.228, 5.328, 0.0], [0.0, 0.0, 45.26]], "sites_fractional": [["Si", 0.0081, 0.5147, 0.6048], ["Si", 0.1723, 0.85, 0.6064], ["Si", 0.0064, 0.0116, 0.6049], ["Si", 0.1717, 0.3454, 0.6042], ["Si", 0.3454, 0.6848, 0.6051], ["Si", 0.3428, 0.1818, 0.6045], ["Si", 0.504, 0.5084, 0.6049], ["Si", 0.6715, 0.8429, 0.6088], ["Si", 0.5099, 0.0161, 0.6062], ["Si", 0.6768, 0.3505, 0.6056], ["Si", 0.8415, 0.6817, 0.6052], ["Si", 0.8425, 0.1778, 0.6059], ["C", 0.1753, 0.6811, 0.5923], ["C", 0.3402, 0.0119, 0.5921], ["C", 0.174, 0.1796, 0.5911], ["C", 0.3389, 0.5125, 0.5918], ["C", 0.5097, 0.8479, 0.5921], ["C", 0.5083, 0.3458, 0.5909], ["C", 0.6702, 0.6764, 0.5926], ["C", 0.8366, 0.0072, 0.5922], ["C", 0.6749, 0.1805, 0.5921], ["C", 0.8419, 0.5132, 0.5911], ["C", 0.0072, 0.8456, 0.5909], ["C", 0.0067, 0.346, 0.5912], ["Si", 0.168, 0.6693, 0.55], ["Si", 0.3342, 0.0015, 0.5501], ["Si", 0.1676, 0.1685, 0.5496], ["Si", 0.3341, 0.5021, 0.5497], ["Si", 0.5022, 0.8361, 0.5502], ["Si", 0.5016, 0.3353, 0.5495], ["Si", 0.6672, 0.6688, 0.5503], ["Si", 0.8328, 0.0003, 0.5504], ["Si", 0.6678, 0.1687, 0.5503], ["Si", 0.8345, 0.5017, 0.5497], ["Si", 0.0013, 0.8352, 0.5497], ["Si", 0.0007, 0.3352, 0.5497], ["C", 0.1667, 0.5, 0.5361], ["C", 0.3333, 0.8333, 0.5361], ["C", 0.1667, 1.0, 0.5361], ["C", 0.3333, 0.3333, 0.5361], ["C", 0.5, 0.6667, 0.5361], ["C", 0.5, 0.1667, 0.5361], ["C", 0.6667, 0.5, 0.5361], ["C", 0.8333, 0.8333, 0.5361], ["C", 0.6667, 1.0, 0.5361], ["C", 0.8333, 0.3333, 0.5361], ["C", 0.0, 0.6667, 0.5361], ["C", 0.0, 0.1667, 0.5361], ["Si", 0.1667, 0.5, 0.4942], ["Si", 0.3333, 0.8333, 0.4942], ["Si", 0.1667, 1.0, 0.4942], ["Si", 0.3333, 0.3333, 0.4942], ["Si", 0.5, 0.6667, 0.4942], ["Si", 0.5, 0.1667, 0.4942], ["Si", 0.6667, 0.5, 0.4942], ["Si", 0.8333, 0.8333, 0.4942], ["Si", 0.6667, 1.0, 0.4942], ["Si", 0.8333, 0.3333, 0.4942], ["Si", 0.0, 0.6667, 0.4942], ["Si", 0.0, 0.1667, 0.4942], ["C", 0.1667, 0.6667, 0.4803], ["C", 0.3333, 0.0, 0.4803], ["C", 0.1667, 0.1667, 0.4803], ["C", 0.3333, 0.5, 0.4803], ["C", 0.5, 0.8333, 0.4803], ["C", 0.5, 0.3333, 0.4803], ["C", 0.6667, 0.6667, 0.4803], ["C", 0.8333, 0.0, 0.4803], ["C", 0.6667, 0.1667, 0.4803], ["C", 0.8333, 0.5, 0.4803], ["C", 0.0, 0.8333, 0.4803], ["C", 0.0, 0.3333, 0.4803], ["Si", 0.1667, 0.6667, 0.4386], ["Si", 0.3333, 0.0, 0.4386], ["Si", 0.1667, 0.1667, 0.4386], ["Si", 0.3333, 0.5, 0.4386], ["Si", 0.5, 0.8333, 0.4386], ["Si", 0.5, 0.3333, 0.4386], ["Si", 0.6667, 0.6667, 0.4386], ["Si", 0.8333, 0.0, 0.4386], ["Si", 0.6667, 0.1667, 0.4386], ["Si", 0.8333, 0.5, 0.4386], ["Si", 0.0, 0.8333, 0.4386], ["Si", 0.0, 0.3333, 0.4386], ["C", 1.0, 0.5, 0.4248], ["C", 0.1667, 0.8333, 0.4248], ["C", 0.0, 0.0, 0.4248], ["C", 0.1667, 0.3333, 0.4248], ["C", 0.3333, 0.6667, 0.4248], ["C", 0.3333, 0.1667, 0.4248], ["C", 0.5, 0.5, 0.4248], ["C", 0.6667, 0.8333, 0.4248], ["C", 0.5, 1.0, 0.4248], ["C", 0.6667, 0.3333, 0.4248], ["C", 0.8333, 0.6667, 0.4248], ["C", 0.8333, 0.1667, 0.4248], ["Si", 1.0, 0.5, 0.383], ["Si", 0.1667, 0.8333, 0.383], ["Si", 0.0, 0.0, 0.383], ["Si", 0.1667, 0.3333, 0.383], ["Si", 0.3333, 0.6667, 0.383], ["Si", 0.3333, 0.1667, 0.383], ["Si", 0.5, 0.5, 0.383], ["Si", 0.6667, 0.8333, 0.383], ["Si", 0.5, 1.0, 0.383], ["Si", 0.6667, 0.3333, 0.383], ["Si", 0.8333, 0.6667, 0.383], ["Si", 0.8333, 0.1667, 0.383], ["C", 0.1667, 0.6667, 0.369], ["C", 0.3333, 0.0, 0.369], ["C", 0.1667, 0.1667, 0.369], ["C", 0.3333, 0.5, 0.369], ["C", 0.5, 0.8333, 0.369], ["C", 0.5, 0.3333, 0.369], ["C", 0.6667, 0.6667, 0.369], ["C", 0.8333, 0.0, 0.369], ["C", 0.6667, 0.1667, 0.369], ["C", 0.8333, 0.5, 0.369], ["C", 0.0, 0.8333, 0.369], ["C", 0.0, 0.3333, 0.369], ["H", 0.1667, 0.6667, 0.3454], ["H", 0.3333, 0.0, 0.3454], ["H", 0.1667, 0.1667, 0.3454], ["H", 0.3333, 0.5, 0.3454], ["H", 0.5, 0.8333, 0.3454], ["H", 0.5, 0.3333, 0.3454], ["H", 0.6667, 0.6667, 0.3454], ["H", 0.8333, 0.0, 0.3454], ["H", 0.6667, 0.1667, 0.3454], ["H", 0.8333, 0.5, 0.3454], ["H", 0.0, 0.8333, 0.3454], ["H", 0.0, 0.3333, 0.3454], ["Si", 0.0009, 0.4945, 0.9983], ["Si", 0.1643, 0.8326, 0.9986], ["Si", 0.9872, 0.9942, 0.9986], ["Si", 0.1601, 0.3258, 0.9974], ["Si", 0.3304, 0.6654, 0.9994], ["Si", 0.3255, 0.1589, 0.9979], ["Si", 0.4942, 0.4938, 0.9986], ["Si", 0.6568, 0.8245, 0.0003], ["Si", 0.5008, 0.9989, 0.0004], ["Si", 0.663, 0.3276, 0.0015], ["Si", 0.8294, 0.6552, 0.0009], ["Si", 0.8324, 0.1681, 0.9991], ["C", 0.1632, 0.6651, 0.0129], ["C", 0.3313, 0.9966, 0.0135], ["C", 0.1594, 0.1601, 0.0128], ["C", 0.3286, 0.4953, 0.0127], ["C", 0.4967, 0.8307, 0.0143], ["C", 0.495, 0.3279, 0.013], ["C", 0.6629, 0.6605, 0.0139], ["C", 0.8245, 0.996, 0.0128], ["C", 0.6661, 0.1645, 0.0146], ["C", 0.8323, 0.4924, 0.0141], ["C", 0.9951, 0.8297, 0.0131], ["C", 0.9991, 0.3301, 0.0136], ["Si", 0.166, 0.6665, 0.055], ["Si", 0.3326, 0.9993, 0.0552], ["Si", 0.1653, 0.1655, 0.0548], ["Si", 0.3322, 0.4988, 0.0548], ["Si", 0.4995, 0.8329, 0.0558], ["Si", 0.4986, 0.3323, 0.0552], ["Si", 0.6658, 0.6654, 0.0556], ["Si", 0.8321, 0.9996, 0.0552], ["Si", 0.6669, 0.1665, 0.056], ["Si", 0.8336, 0.4987, 0.0558], ["Si", 0.9997, 0.8333, 0.0552], ["Si", 0.0003, 0.3331, 0.0552], ["C", 0.1667, 0.5, 0.0694], ["C", 0.3333, 0.8333, 0.0694], ["C", 0.1667, 1.0, 0.0694], ["C", 0.3333, 0.3333, 0.0694], ["C", 0.5, 0.6667, 0.0694], ["C", 0.5, 0.1667, 0.0694], ["C", 0.6667, 0.5, 0.0694], ["C", 0.8333, 0.8333, 0.0694], ["C", 0.6667, 1.0, 0.0694], ["C", 0.8333, 0.3333, 0.0694], ["C", 0.0, 0.6667, 0.0694], ["C", 0.0, 0.1667, 0.0694], ["Si", 0.1667, 0.5, 0.1113], ["Si", 0.3333, 0.8333, 0.1113], ["Si", 0.1667, 1.0, 0.1113], ["Si", 0.3333, 0.3333, 0.1113], ["Si", 0.5, 0.6667, 0.1113], ["Si", 0.5, 0.1667, 0.1113], ["Si", 0.6667, 0.5, 0.1113], ["Si", 0.8333, 0.8333, 0.1113], ["Si", 0.6667, 1.0, 0.1113], ["Si", 0.8333, 0.3333, 0.1113], ["Si", 0.0, 0.6667, 0.1113], ["Si", 0.0, 0.1667, 0.1113], ["C", 0.1667, 0.6667, 0.1252], ["C", 0.3333, 0.0, 0.1252], ["C", 0.1667, 0.1667, 0.1252], ["C", 0.3333, 0.5, 0.1252], ["C", 0.5, 0.8333, 0.1252], ["C", 0.5, 0.3333, 0.1252], ["C", 0.6667, 0.6667, 0.1252], ["C", 0.8333, 0.0, 0.1252], ["C", 0.6667, 0.1667, 0.1252], ["C", 0.8333, 0.5, 0.1252], ["C", 0.0, 0.8333, 0.1252], ["C", 0.0, 0.3333, 0.1252], ["Si", 0.1667, 0.6667, 0.1669], ["Si", 0.3333, 0.0, 0.1669], ["Si", 0.1667, 0.1667, 0.1669], ["Si", 0.3333, 0.5, 0.1669], ["Si", 0.5, 0.8333, 0.1669], ["Si", 0.5, 0.3333, 0.1669], ["Si", 0.6667, 0.6667, 0.1669], ["Si", 0.8333, 0.0, 0.1669], ["Si", 0.6667, 0.1667, 0.1669], ["Si", 0.8333, 0.5, 0.1669], ["Si", 0.0, 0.8333, 0.1669], ["Si", 0.0, 0.3333, 0.1669], ["C", 1.0, 0.5, 0.1807], ["C", 0.1667, 0.8333, 0.1807], ["C", 0.0, 0.0, 0.1807], ["C", 0.1667, 0.3333, 0.1807], ["C", 0.3333, 0.6667, 0.1807], ["C", 0.3333, 0.1667, 0.1807], ["C", 0.5, 0.5, 0.1807], ["C", 0.6667, 0.8333, 0.1807], ["C", 0.5, 1.0, 0.1807], ["C", 0.6667, 0.3333, 0.1807], ["C", 0.8333, 0.6667, 0.1807], ["C", 0.8333, 0.1667, 0.1807], ["Si", 1.0, 0.5, 0.2225], ["Si", 0.1667, 0.8333, 0.2225], ["Si", 0.0, 0.0, 0.2225], ["Si", 0.1667, 0.3333, 0.2225], ["Si", 0.3333, 0.6667, 0.2225], ["Si", 0.3333, 0.1667, 0.2225], ["Si", 0.5, 0.5, 0.2225], ["Si", 0.6667, 0.8333, 0.2225], ["Si", 0.5, 1.0, 0.2225], ["Si", 0.6667, 0.3333, 0.2225], ["Si", 0.8333, 0.6667, 0.2225], ["Si", 0.8333, 0.1667, 0.2225], ["C", 0.1667, 0.6667, 0.2365], ["C", 0.3333, 0.0, 0.2365], ["C", 0.1667, 0.1667, 0.2365], ["C", 0.3333, 0.5, 0.2365], ["C", 0.5, 0.8333, 0.2365], ["C", 0.5, 0.3333, 0.2365], ["C", 0.6667, 0.6667, 0.2365], ["C", 0.8333, 0.0, 0.2365], ["C", 0.6667, 0.1667, 0.2365], ["C", 0.8333, 0.5, 0.2365], ["C", 0.0, 0.8333, 0.2365], ["C", 0.0, 0.3333, 0.2365], ["H", 0.1667, 0.6667, 0.2601], ["H", 0.3333, 0.0, 0.2601], ["H", 0.1667, 0.1667, 0.2601], ["H", 0.3333, 0.5, 0.2601], ["H", 0.5, 0.8333, 0.2601], ["H", 0.5, 0.3333, 0.2601], ["H", 0.6667, 0.6667, 0.2601], ["H", 0.8333, 0.0, 0.2601], ["H", 0.6667, 0.1667, 0.2601], ["H", 0.8333, 0.5, 0.2601], ["H", 0.0, 0.8333, 0.2601], ["H", 0.0, 0.3333, 0.2601], ["O", 0.527, 0.7386, 0.9067], ["Al", 0.637, 0.6346, 0.7261], ["O", 0.7986, 0.8403, 0.7866], ["Al", 0.8987, 0.2476, 0.7189], ["N", 0.1785, 0.0169, 0.6901], ["Al", 0.654, 0.473, 0.9455], ["N", 0.6493, 0.5423, 0.6912], ["Al", 0.315, 0.4332, 0.7309], ["N", 0.818, 0.7999, 0.9103], ["Si", 0.808, 0.1852, 0.8944], ["N", 0.2742, 0.234, 0.7399], ["Al", 0.9889, 0.8005, 0.8376], ["Al", 0.9333, 0.0044, 0.9188], ["N", 0.6896, 0.3673, 0.6442], ["Al", 0.1848, 0.6944, 0.6592], ["Al", 0.0112, 0.655, 0.9453], ["Al", 0.1555, 0.6216, 0.8371], ["N", 0.2659, 0.0864, 0.8453], ["N", 0.9578, 0.9675, 0.9598], ["Al", 0.6938, 0.8353, 0.8888], ["O", 0.3238, 0.4996, 0.9194], ["N", 0.3091, 0.1446, 0.9601], ["Al", 0.013, 0.1815, 0.6594], ["N", 0.8514, 0.6939, 0.6424], ["Al", 0.732, 0.7236, 0.668], ["Al", 0.3302, 0.5095, 0.6592], ["N", 0.8634, 0.3291, 0.7791], ["Al", 0.5054, 0.0842, 0.8854], ["Al", 0.6647, 0.6213, 0.8408], ["N", 0.4697, 0.9659, 0.8485], ["N", 0.4403, 0.8216, 0.7569], ["N", 0.6904, 0.5474, 0.802], ["Al", 0.855, 0.5402, 0.6605], ["N", 0.0132, 0.9614, 0.7387], ["N", 0.475, 0.2105, 0.6929], ["Si", 0.225, 0.2744, 0.7774], ["O", 0.6474, 0.7964, 0.9633], ["N", 0.86, 0.192, 0.6431], ["O", 0.9788, 0.6639, 0.9085], ["O", 0.7821, 0.1869, 0.8591], ["Al", 0.463, 0.6462, 0.9429], ["N", 0.3749, 0.3383, 0.801], ["Al", 0.5311, 0.4684, 0.777], ["N", 0.9942, 0.7844, 0.7949], ["O", 0.9034, 0.843, 0.6886], ["N", 0.1426, 0.3126, 0.9593], ["N", 0.3531, 0.6945, 0.6445], ["Al", 0.7808, 0.9206, 0.8216], ["Al", 0.3611, 0.6351, 0.7761], ["Al", 0.0559, 0.4494, 0.7745], ["Si", 0.0724, 0.5972, 0.7162], ["Si", 0.8176, 0.6901, 0.7821], ["Al", 0.4448, 0.229, 0.7334], ["N", 0.5678, 0.1952, 0.8048], ["Al", 0.1539, 0.7715, 0.7812], ["N", 0.4811, 0.568, 0.75], ["Al", 0.5345, 0.3739, 0.6673], ["O", 0.472, 0.0778, 0.7424], ["Al", 0.4765, 0.7804, 0.8394], ["N", 0.1641, 0.312, 0.8478], ["O", 0.0061, 0.4772, 0.8509], ["N", 0.8371, 0.668, 0.8575], ["Al", 0.9995, 0.9548, 0.779], ["O", 0.4795, 0.49, 0.642], ["N", 0.655, 0.7994, 0.8491], ["O", 0.8034, 0.0252, 0.8985], ["O", 0.3669, 0.1993, 0.6405], ["Al", 0.8, 0.7849, 0.9504], ["Si", 0.5183, 0.8693, 0.6611], ["N", 0.7008, 0.021, 0.8052], ["N", 0.5207, 0.0201, 0.9627], ["O", 0.5409, 0.2644, 0.863], ["N", 0.3386, 0.9958, 0.9045], ["Al", 0.3414, 0.0663, 0.6672], ["N", 0.8333, 0.1927, 0.9606], ["N", 0.1735, 0.6193, 0.7944], ["N", 0.3133, 0.6217, 0.8557], ["Al", 0.3278, 0.8108, 0.7231], ["O", 0.1549, 0.7937, 0.8452], ["Al", 0.9788, 0.779, 0.7236], ["N", 0.3761, 0.289, 0.9047], ["Si", 0.5251, 0.3876, 0.8853], ["N", 0.302, 0.9373, 0.7971], ["Al", 0.8237, 0.1428, 0.7783], ["O", 0.1056, 0.0451, 0.9096], ["Al", 0.7178, 0.2159, 0.6589], ["Al", 0.063, 0.3749, 0.8692], ["Al", 0.1353, 0.9984, 0.9471], ["Al", 0.3389, 0.4657, 0.8338], ["Si", 0.1359, 0.1054, 0.7169], ["Al", 0.6491, 0.1184, 0.831], ["Al", 0.3559, 0.9844, 0.9437], ["O", 0.1728, 0.3526, 0.6416], ["Si", 0.0043, 0.3378, 0.9453], ["Al", 0.3172, 0.3408, 0.9388], ["N", 0.506, 0.9186, 0.6983], ["N", 0.012, 0.1608, 0.7008], ["Si", 0.0475, 0.9117, 0.6637], ["O", 0.3254, 0.4449, 0.6934], ["N", 0.6608, 0.1688, 0.9113], ["N", 0.0714, 0.1376, 0.792], ["N", 0.2234, 0.6607, 0.696], ["Al", 0.706, 0.3531, 0.7845], ["O", 0.0226, 0.4377, 0.7311], ["O", 0.3494, 0.6826, 0.9641], ["Al", 0.8677, 0.973, 0.7182], ["O", 0.4491, 0.6398, 0.8093], ["Si", 0.6681, 0.1675, 0.9486], ["O", 0.6601, 0.319, 0.9631], ["N", 0.7577, 0.2629, 0.6986], ["N", 0.9287, 0.5915, 0.6987], ["N", 0.8247, 0.6355, 0.9624], ["O", 0.0169, 0.5439, 0.642], ["Al", 0.5743, 0.1194, 0.708], ["Al", 0.2706, 0.1087, 0.8899], ["N", 0.4932, 0.4948, 0.86], ["N", 0.2078, 0.4184, 0.7652], ["Al", 0.1186, 0.1369, 0.8331], ["Si", 0.3032, 0.948, 0.8346], ["N", 0.4952, 0.4902, 0.9599], ["N", 0.7846, 0.0675, 0.7401], ["N", 0.5218, 0.0226, 0.645], ["N", 0.0197, 0.0254, 0.6421], ["Si", 0.8341, 0.6529, 0.8946], ["N", 0.6769, 0.4963, 0.9056], ["N", 0.1742, 0.8616, 0.6461], ["O", 0.6875, 0.8133, 0.7144], ["O", 0.9576, 0.9608, 0.8377], ["Al", 0.3996, 0.5804, 0.8862], ["Al", 0.7487, 0.4779, 0.7199], ["Al", 0.4743, 0.0088, 0.7794], ["N", 0.1326, 0.7514, 0.7394], ["Al", 0.6019, 0.8968, 0.7334], ["N", 0.8081, 0.6581, 0.7447], ["N", 0.6089, 0.3748, 0.7507], ["N", 0.9782, 0.3065, 0.9067], ["Al", 0.4415, 0.2364, 0.8268], ["N", 0.0085, 0.4921, 0.9599], ["N", 0.6501, 0.8282, 0.6482], ["N", 0.1628, 0.8405, 0.9593]]}, "structure_after_r2scan": {"lattice_angstrom": [[9.228, 5.328, 0.0], [-9.228, 5.328, 0.0], [0.0, 0.0, 45.26]], "sites_fractional": [["Si", 0.004, 0.5071, 0.6045], ["Si", 0.1699, 0.8427, 0.6061], ["Si", 0.002, 0.0042, 0.6052], ["Si", 0.1665, 0.3369, 0.6045], ["Si", 0.3412, 0.6758, 0.6051], ["Si", 0.3382, 0.174, 0.6046], ["Si", 0.4981, 0.5, 0.6052], ["Si", 0.6675, 0.8349, 0.6091], ["Si", 0.5072, 0.0075, 0.6065], ["Si", 0.6718, 0.3417, 0.6057], ["Si", 0.8398, 0.676, 0.6056], ["Si", 0.8391, 0.1712, 0.6064], ["C", 0.172, 0.6741, 0.5922], ["C", 0.338, 0.0057, 0.5923], ["C", 0.1698, 0.1722, 0.5914], ["C", 0.3345, 0.5048, 0.5919], ["C", 0.5059, 0.84, 0.5921], ["C", 0.504, 0.3388, 0.5912], ["C", 0.6674, 0.669, 0.5933], ["C", 0.8331, 0.0012, 0.5923], ["C", 0.6715, 0.1737, 0.5922], ["C", 0.8377, 0.5069, 0.5915], ["C", 0.0043, 0.8393, 0.591], ["C", 0.0029, 0.3395, 0.5913], ["Si", 0.1677, 0.6682, 0.5499], ["Si", 0.334, 0.0006, 0.5501], ["Si", 0.1669, 0.1674, 0.5497], ["Si", 0.3333, 0.5007, 0.5497], ["Si", 0.5018, 0.8349, 0.5502], ["Si", 0.501, 0.3343, 0.5496], ["Si", 0.6668, 0.6674, 0.5505], ["Si", 0.8321, 0.9993, 0.5505], ["Si", 0.6674, 0.1676, 0.5503], ["Si", 0.8338, 0.5009, 0.5498], ["Si", 0.0008, 0.8343, 0.5497], ["Si", 0.0001, 0.3341, 0.5497], ["C", 0.1667, 0.5, 0.5361], ["C", 0.3333, 0.8333, 0.5361], ["C", 0.1667, 1.0, 0.5361], ["C", 0.3333, 0.3333, 0.5361], ["C", 0.5, 0.6667, 0.5361], ["C", 0.5, 0.1667, 0.5361], ["C", 0.6667, 0.5, 0.5361], ["C", 0.8333, 0.8333, 0.5361], ["C", 0.6667, 1.0, 0.5361], ["C", 0.8333, 0.3333, 0.5361], ["C", 0.0, 0.6667, 0.5361], ["C", 0.0, 0.1667, 0.5361], ["Si", 0.1667, 0.5, 0.4942], ["Si", 0.3333, 0.8333, 0.4942], ["Si", 0.1667, 1.0, 0.4942], ["Si", 0.3333, 0.3333, 0.4942], ["Si", 0.5, 0.6667, 0.4942], ["Si", 0.5, 0.1667, 0.4942], ["Si", 0.6667, 0.5, 0.4942], ["Si", 0.8333, 0.8333, 0.4942], ["Si", 0.6667, 1.0, 0.4942], ["Si", 0.8333, 0.3333, 0.4942], ["Si", 0.0, 0.6667, 0.4942], ["Si", 0.0, 0.1667, 0.4942], ["C", 0.1667, 0.6667, 0.4803], ["C", 0.3333, 0.0, 0.4803], ["C", 0.1667, 0.1667, 0.4803], ["C", 0.3333, 0.5, 0.4803], ["C", 0.5, 0.8333, 0.4803], ["C", 0.5, 0.3333, 0.4803], ["C", 0.6667, 0.6667, 0.4803], ["C", 0.8333, 0.0, 0.4803], ["C", 0.6667, 0.1667, 0.4803], ["C", 0.8333, 0.5, 0.4803], ["C", 0.0, 0.8333, 0.4803], ["C", 0.0, 0.3333, 0.4803], ["Si", 0.1667, 0.6667, 0.4386], ["Si", 0.3333, 0.0, 0.4386], ["Si", 0.1667, 0.1667, 0.4386], ["Si", 0.3333, 0.5, 0.4386], ["Si", 0.5, 0.8333, 0.4386], ["Si", 0.5, 0.3333, 0.4386], ["Si", 0.6667, 0.6667, 0.4386], ["Si", 0.8333, 0.0, 0.4386], ["Si", 0.6667, 0.1667, 0.4386], ["Si", 0.8333, 0.5, 0.4386], ["Si", 0.0, 0.8333, 0.4386], ["Si", 0.0, 0.3333, 0.4386], ["C", 1.0, 0.5, 0.4248], ["C", 0.1667, 0.8333, 0.4248], ["C", 0.0, 0.0, 0.4248], ["C", 0.1667, 0.3333, 0.4248], ["C", 0.3333, 0.6667, 0.4248], ["C", 0.3333, 0.1667, 0.4248], ["C", 0.5, 0.5, 0.4248], ["C", 0.6667, 0.8333, 0.4248], ["C", 0.5, 1.0, 0.4248], ["C", 0.6667, 0.3333, 0.4248], ["C", 0.8333, 0.6667, 0.4248], ["C", 0.8333, 0.1667, 0.4248], ["Si", 1.0, 0.5, 0.383], ["Si", 0.1667, 0.8333, 0.383], ["Si", 0.0, 0.0, 0.383], ["Si", 0.1667, 0.3333, 0.383], ["Si", 0.3333, 0.6667, 0.383], ["Si", 0.3333, 0.1667, 0.383], ["Si", 0.5, 0.5, 0.383], ["Si", 0.6667, 0.8333, 0.383], ["Si", 0.5, 1.0, 0.383], ["Si", 0.6667, 0.3333, 0.383], ["Si", 0.8333, 0.6667, 0.383], ["Si", 0.8333, 0.1667, 0.383], ["C", 0.1667, 0.6667, 0.369], ["C", 0.3333, 0.0, 0.369], ["C", 0.1667, 0.1667, 0.369], ["C", 0.3333, 0.5, 0.369], ["C", 0.5, 0.8333, 0.369], ["C", 0.5, 0.3333, 0.369], ["C", 0.6667, 0.6667, 0.369], ["C", 0.8333, 0.0, 0.369], ["C", 0.6667, 0.1667, 0.369], ["C", 0.8333, 0.5, 0.369], ["C", 0.0, 0.8333, 0.369], ["C", 0.0, 0.3333, 0.369], ["H", 0.1667, 0.6667, 0.3454], ["H", 0.3333, 0.0, 0.3454], ["H", 0.1667, 0.1667, 0.3454], ["H", 0.3333, 0.5, 0.3454], ["H", 0.5, 0.8333, 0.3454], ["H", 0.5, 0.3333, 0.3454], ["H", 0.6667, 0.6667, 0.3454], ["H", 0.8333, 0.0, 0.3454], ["H", 0.6667, 0.1667, 0.3454], ["H", 0.8333, 0.5, 0.3454], ["H", 0.0, 0.8333, 0.3454], ["H", 0.0, 0.3333, 0.3454], ["Si", 0.9992, 0.4905, 0.9985], ["Si", 0.1661, 0.8291, 0.9985], ["Si", 0.9891, 0.9927, 0.9978], ["Si", 0.1584, 0.3232, 0.9979], ["Si", 0.3309, 0.664, 0.9989], ["Si", 0.3236, 0.159, 0.9985], ["Si", 0.4939, 0.4915, 0.9994], ["Si", 0.6574, 0.8224, 0.0002], ["Si", 0.4986, 0.9962, 0.0006], ["Si", 0.6611, 0.3259, 0.0033], ["Si", 0.8291, 0.6532, 0.001], ["Si", 0.8327, 0.1652, 0.0004], ["C", 0.1634, 0.6621, 0.0126], ["C", 0.3301, 0.9949, 0.0133], ["C", 0.1579, 0.1587, 0.0135], ["C", 0.3282, 0.4946, 0.0125], ["C", 0.4963, 0.8282, 0.0141], ["C", 0.4938, 0.3264, 0.014], ["C", 0.6633, 0.6591, 0.014], ["C", 0.8256, 0.9931, 0.0126], ["C", 0.6645, 0.1617, 0.015], ["C", 0.8321, 0.4911, 0.0145], ["C", 0.9966, 0.8279, 0.0124], ["C", 0.9985, 0.3284, 0.0144], ["Si", 0.1662, 0.6659, 0.0549], ["Si", 0.3322, 0.9989, 0.0551], ["Si", 0.1645, 0.165, 0.055], ["Si", 0.3321, 0.4988, 0.0548], ["Si", 0.4994, 0.8323, 0.0556], ["Si", 0.4981, 0.332, 0.0556], ["Si", 0.6659, 0.6652, 0.0556], ["Si", 0.8325, 0.999, 0.0551], ["Si", 0.6664, 0.1657, 0.0562], ["Si", 0.8337, 0.4986, 0.0559], ["Si", 0.0001, 0.8332, 0.0549], ["Si", 0.0003, 0.3329, 0.0555], ["C", 0.1667, 0.5, 0.0694], ["C", 0.3333, 0.8333, 0.0694], ["C", 0.1667, 1.0, 0.0694], ["C", 0.3333, 0.3333, 0.0694], ["C", 0.5, 0.6667, 0.0694], ["C", 0.5, 0.1667, 0.0694], ["C", 0.6667, 0.5, 0.0694], ["C", 0.8333, 0.8333, 0.0694], ["C", 0.6667, 1.0, 0.0694], ["C", 0.8333, 0.3333, 0.0694], ["C", 0.0, 0.6667, 0.0694], ["C", 0.0, 0.1667, 0.0694], ["Si", 0.1667, 0.5, 0.1113], ["Si", 0.3333, 0.8333, 0.1113], ["Si", 0.1667, 1.0, 0.1113], ["Si", 0.3333, 0.3333, 0.1113], ["Si", 0.5, 0.6667, 0.1113], ["Si", 0.5, 0.1667, 0.1113], ["Si", 0.6667, 0.5, 0.1113], ["Si", 0.8333, 0.8333, 0.1113], ["Si", 0.6667, 1.0, 0.1113], ["Si", 0.8333, 0.3333, 0.1113], ["Si", 0.0, 0.6667, 0.1113], ["Si", 0.0, 0.1667, 0.1113], ["C", 0.1667, 0.6667, 0.1252], ["C", 0.3333, 0.0, 0.1252], ["C", 0.1667, 0.1667, 0.1252], ["C", 0.3333, 0.5, 0.1252], ["C", 0.5, 0.8333, 0.1252], ["C", 0.5, 0.3333, 0.1252], ["C", 0.6667, 0.6667, 0.1252], ["C", 0.8333, 0.0, 0.1252], ["C", 0.6667, 0.1667, 0.1252], ["C", 0.8333, 0.5, 0.1252], ["C", 0.0, 0.8333, 0.1252], ["C", 0.0, 0.3333, 0.1252], ["Si", 0.1667, 0.6667, 0.1669], ["Si", 0.3333, 0.0, 0.1669], ["Si", 0.1667, 0.1667, 0.1669], ["Si", 0.3333, 0.5, 0.1669], ["Si", 0.5, 0.8333, 0.1669], ["Si", 0.5, 0.3333, 0.1669], ["Si", 0.6667, 0.6667, 0.1669], ["Si", 0.8333, 0.0, 0.1669], ["Si", 0.6667, 0.1667, 0.1669], ["Si", 0.8333, 0.5, 0.1669], ["Si", 0.0, 0.8333, 0.1669], ["Si", 0.0, 0.3333, 0.1669], ["C", 1.0, 0.5, 0.1807], ["C", 0.1667, 0.8333, 0.1807], ["C", 0.0, 0.0, 0.1807], ["C", 0.1667, 0.3333, 0.1807], ["C", 0.3333, 0.6667, 0.1807], ["C", 0.3333, 0.1667, 0.1807], ["C", 0.5, 0.5, 0.1807], ["C", 0.6667, 0.8333, 0.1807], ["C", 0.5, 1.0, 0.1807], ["C", 0.6667, 0.3333, 0.1807], ["C", 0.8333, 0.6667, 0.1807], ["C", 0.8333, 0.1667, 0.1807], ["Si", 1.0, 0.5, 0.2225], ["Si", 0.1667, 0.8333, 0.2225], ["Si", 0.0, 0.0, 0.2225], ["Si", 0.1667, 0.3333, 0.2225], ["Si", 0.3333, 0.6667, 0.2225], ["Si", 0.3333, 0.1667, 0.2225], ["Si", 0.5, 0.5, 0.2225], ["Si", 0.6667, 0.8333, 0.2225], ["Si", 0.5, 1.0, 0.2225], ["Si", 0.6667, 0.3333, 0.2225], ["Si", 0.8333, 0.6667, 0.2225], ["Si", 0.8333, 0.1667, 0.2225], ["C", 0.1667, 0.6667, 0.2365], ["C", 0.3333, 0.0, 0.2365], ["C", 0.1667, 0.1667, 0.2365], ["C", 0.3333, 0.5, 0.2365], ["C", 0.5, 0.8333, 0.2365], ["C", 0.5, 0.3333, 0.2365], ["C", 0.6667, 0.6667, 0.2365], ["C", 0.8333, 0.0, 0.2365], ["C", 0.6667, 0.1667, 0.2365], ["C", 0.8333, 0.5, 0.2365], ["C", 0.0, 0.8333, 0.2365], ["C", 0.0, 0.3333, 0.2365], ["H", 0.1667, 0.6667, 0.2601], ["H", 0.3333, 0.0, 0.2601], ["H", 0.1667, 0.1667, 0.2601], ["H", 0.3333, 0.5, 0.2601], ["H", 0.5, 0.8333, 0.2601], ["H", 0.5, 0.3333, 0.2601], ["H", 0.6667, 0.6667, 0.2601], ["H", 0.8333, 0.0, 0.2601], ["H", 0.6667, 0.1667, 0.2601], ["H", 0.8333, 0.5, 0.2601], ["H", 0.0, 0.8333, 0.2601], ["H", 0.0, 0.3333, 0.2601], ["O", 0.5175, 0.7243, 0.9065], ["Al", 0.6109, 0.6027, 0.726], ["O", 0.7825, 0.8069, 0.7878], ["Al", 0.8733, 0.218, 0.72], ["N", 0.1498, 0.9817, 0.6903], ["Al", 0.6487, 0.4653, 0.9466], ["N", 0.6279, 0.5157, 0.6909], ["Al", 0.2885, 0.3959, 0.731], ["N", 0.8113, 0.7855, 0.9089], ["Si", 0.8006, 0.171, 0.8961], ["N", 0.2509, 0.199, 0.7399], ["Al", 0.965, 0.7549, 0.8367], ["Al", 0.9394, 0.9871, 0.9161], ["N", 0.6807, 0.3533, 0.6445], ["Al", 0.1781, 0.682, 0.6583], ["Al", 0.0023, 0.6439, 0.945], ["Al", 0.1302, 0.5804, 0.8356], ["N", 0.2599, 0.051, 0.8455], ["N", 0.9629, 0.9606, 0.9585], ["Al", 0.6834, 0.82, 0.8879], ["O", 0.3234, 0.4799, 0.9195], ["N", 0.301, 0.1542, 0.9616], ["Al", 0.9995, 0.1617, 0.6606], ["N", 0.8554, 0.6909, 0.6438], ["Al", 0.712, 0.6982, 0.6683], ["Al", 0.3169, 0.4927, 0.66], ["N", 0.8434, 0.3039, 0.7755], ["Al", 0.5402, 0.1214, 0.8884], ["Al", 0.6449, 0.59, 0.8403], ["N", 0.4296, 0.8927, 0.8319], ["N", 0.4163, 0.7924, 0.7579], ["N", 0.6643, 0.5116, 0.8018], ["Al", 0.8456, 0.5231, 0.6598], ["N", 0.9902, 0.9273, 0.7395], ["N", 0.4515, 0.1823, 0.6923], ["Si", 0.2054, 0.2359, 0.7781], ["O", 0.647, 0.7905, 0.9632], ["N", 0.8531, 0.1811, 0.6438], ["O", 0.9663, 0.6452, 0.908], ["O", 0.6889, 0.1227, 0.8657], ["Al", 0.4579, 0.6304, 0.9429], ["N", 0.3575, 0.3029, 0.8015], ["Al", 0.5072, 0.4339, 0.7768], ["N", 0.963, 0.7329, 0.7947], ["O", 0.8776, 0.817, 0.6896], ["N", 0.139, 0.3089, 0.96], ["N", 0.3465, 0.6816, 0.6445], ["Al", 0.7779, 0.8912, 0.8229], ["Al", 0.3394, 0.5997, 0.7757], ["Al", 0.0372, 0.4194, 0.7729], ["Si", 0.053, 0.5682, 0.7146], ["Si", 0.7902, 0.6534, 0.7817], ["Al", 0.4204, 0.1956, 0.7326], ["N", 0.5463, 0.1536, 0.8036], ["Al", 0.1241, 0.7322, 0.7795], ["N", 0.4548, 0.5335, 0.7502], ["Al", 0.5157, 0.3476, 0.6665], ["O", 0.4409, 0.0403, 0.741], ["Al", 0.4471, 0.7296, 0.8367], ["N", 0.1523, 0.2693, 0.8499], ["O", 0.9868, 0.428, 0.8497], ["N", 0.8139, 0.6291, 0.8573], ["Al", 0.9946, 0.9169, 0.78], ["O", 0.4689, 0.4771, 0.6421], ["N", 0.6347, 0.7678, 0.8485], ["O", 0.8021, 0.013, 0.8981], ["O", 0.3572, 0.1865, 0.6408], ["Al", 0.799, 0.7802, 0.9498], ["Si", 0.5084, 0.8514, 0.6608], ["N", 0.7411, 0.0256, 0.8111], ["N", 0.5176, 0.0142, 0.9629], ["O", 0.5328, 0.2551, 0.8622], ["N", 0.367, 0.9781, 0.9018], ["Al", 0.311, 0.0432, 0.667], ["N", 0.8322, 0.1897, 0.9625], ["N", 0.1559, 0.588, 0.7935], ["N", 0.2822, 0.5746, 0.8568], ["Al", 0.3067, 0.7848, 0.723], ["O", 0.1319, 0.7534, 0.843], ["Al", 0.9533, 0.7462, 0.723], ["N", 0.3694, 0.2585, 0.9055], ["Si", 0.5116, 0.3712, 0.8859], ["N", 0.2475, 0.9164, 0.7923], ["Al", 0.8098, 0.1196, 0.7787], ["O", 0.1091, 0.0112, 0.9087], ["Al", 0.7051, 0.197, 0.659], ["Al", 0.0794, 0.3641, 0.8705], ["Al", 0.1483, 0.9934, 0.9474], ["Al", 0.3191, 0.4217, 0.8341], ["Si", 0.11, 0.0705, 0.7173], ["Al", 0.6155, 0.0604, 0.8293], ["Al", 0.3573, 0.9159, 0.9393], ["O", 0.1626, 0.3384, 0.6419], ["Si", 0.9997, 0.3289, 0.9457], ["Al", 0.3121, 0.3194, 0.9402], ["N", 0.4868, 0.8896, 0.6983], ["N", 0.9894, 0.1311, 0.702], ["Si", 0.0178, 0.8779, 0.6626], ["O", 0.3064, 0.4196, 0.6937], ["N", 0.6805, 0.1936, 0.9157], ["N", 0.0623, 0.0966, 0.7936], ["N", 0.206, 0.6368, 0.6949], ["Al", 0.681, 0.3155, 0.783], ["O", 0.0107, 0.4108, 0.7293], ["O", 0.3515, 0.6854, 0.9629], ["Al", 0.8436, 0.9409, 0.7195], ["O", 0.42, 0.5915, 0.8092], ["Si", 0.6683, 0.1683, 0.9516], ["O", 0.6557, 0.3154, 0.9654], ["N", 0.7329, 0.234, 0.6995], ["N", 0.9062, 0.5614, 0.6985], ["N", 0.8226, 0.6303, 0.9624], ["O", 0.0098, 0.5332, 0.6417], ["Al", 0.5477, 0.0874, 0.7067], ["Al", 0.2741, 0.0763, 0.8891], ["N", 0.4763, 0.4726, 0.8609], ["N", 0.1825, 0.377, 0.7659], ["Al", 0.1079, 0.098, 0.834], ["Si", 0.2744, 0.9068, 0.8297], ["N", 0.493, 0.484, 0.9608], ["N", 0.7625, 0.0372, 0.7413], ["N", 0.5214, 0.0089, 0.6452], ["N", 0.0078, 0.0085, 0.6426], ["Si", 0.8198, 0.632, 0.8944], ["N", 0.6617, 0.4816, 0.9067], ["N", 0.1687, 0.8496, 0.6458], ["O", 0.6619, 0.7828, 0.7161], ["O", 0.9495, 0.9198, 0.8392], ["Al", 0.3931, 0.5614, 0.8862], ["Al", 0.7249, 0.4453, 0.7194], ["Al", 0.4275, 0.9691, 0.7792], ["N", 0.1087, 0.7176, 0.7384], ["Al", 0.5794, 0.8708, 0.7343], ["N", 0.7816, 0.6235, 0.7442], ["N", 0.5831, 0.3407, 0.7501], ["N", 0.9772, 0.2906, 0.9065], ["Al", 0.4277, 0.2028, 0.8263], ["N", 0.0053, 0.4857, 0.96], ["N", 0.6415, 0.8114, 0.6485], ["N", 0.1676, 0.8302, 0.9583]]}, "definitions": "The barrier for holes is the channel's valence edge less the insulator's, and that for electrons is the insulator's conduction edge less the channel's. By our own rule, the glass's valence edge passes over one filled level for every 20 anions, which in oxides usually puts it 0.2 to 0.7 eV under the highest, and with nitrogen can put it further. Its conduction edge passes over up to as many empty levels that are spread over fewer than ten atoms.", "run_times": ["r²SCAN and HSE06 on the channel's crystal (8 atoms): 8 s on 16 vCPUs (Intel Xeon).", "melt, quench and vibrations of the glass with PET-MAD, 6 runs (131 atoms): 1,709 to 1,812 s each on 4 vCPUs (Intel Xeon).", "r²SCAN relaxation of the glass in the DFT code, 6 runs (131 atoms): 104 to 210 s each on 16 vCPUs (AMD EPYC, Intel Xeon).", "levels of the glass in the DFT code, once with HSE06 and twice with dielectric-dependent PBE0, 6 runs (131 atoms): 132 to 283 s each on 16 vCPUs (AMD EPYC).", "melt and quench of the insulator on the channel with PET-MAD, 10 runs (308 atoms): 1,050 to 4,921 s each on 16 vCPUs (AMD EPYC, Intel Xeon).", "r²SCAN relaxation of the stack in the DFT code, 10 runs (404 atoms): 134 to 427 s each on 16 vCPUs (AMD EPYC, Intel Xeon)."]}